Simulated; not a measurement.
{"formula": "TiNb7", "space_group": "I4/mmm", "property": "orbital make-up of the electronic states", "method": {"name": "r²SCAN, with Löwdin's projections of the states", "program": "our DFT code", "known_error": "In our tests on 61 crystals, our DFT code and VASP agreed within 0.05 eV on a centre and 1 point on a share nine times in ten, but another choice of orbitals often changes a share by 10 to 60% of itself, and typically moves a centre by 0.1 eV, or by 0.3 for an early metal's d and 0.7 for a metal's p."}, "notes": ["Our DFT code projects the states on free atoms' orbitals, made orthogonal by Löwdin's method, and our own script averages over energy, so counts and shares are approximate.", "A shell's centre is the mean energy of the middle 80% of its filled states, over all its element's atoms, and its marks are the means around their 10% and 90% points. Its count includes its share of the bonds, so a formally empty shell has one too.", "Energies are from the Fermi level, and states are counted down to −17 eV. A shell may have gaps between its marks, so its centre is a mean and needn't be a level. Weight in a distant band can pull a mark far out, and the centre too.", "Densities of states are of both spins, and are converged to about 5%, except beside narrow peaks and in dips. Those at the Fermi level are averaged over about 0.1 eV, so beside a steep edge they take in its tail.", "The rest of the states lies in shells that aren't named, such as most elements' outer s, or in no orbital, as between the atoms. Most metals' empty p shells aren't projected on, so their neighbours' counts and shares take in part of that weight."], "values": {"filled_shells": {"Ti 3d": {"electrons_per_atom": 2.7, "centre_eV": -1.2, "lower_mark_eV": -2.8, "upper_mark_eV": -0.1}, "Nb 4d": {"electrons_per_atom": 4.3, "centre_eV": -1.64, "lower_mark_eV": -3.2, "upper_mark_eV": -0.3}}, "states_at_the_fermi_level_per_eV_per_atom": 1.59, "mean_states_per_eV_per_atom_in_ranges_from_the_fermi_level": {"−1.5 to 0 eV": 1.53, "−0.3 to 0 eV": 1.8, "0 to 0.3 eV": 1.34, "0 to 1.5 eV": 0.73}, "shares_at_the_fermi_level_percent": {"Nb 4d": 71, "Ti 3d": 15, "the rest": 14}, "states_at_the_fermi_level_per_eV_per_atom_of_its_element": {"Ti 3d": 1.95, "Nb 4d": 1.29}}, "structure": {"cell": {"a": 4.671, "c": 13.131}, "sites": [["Ti", "2a", 0, 0, 0], ["Nb", "2b", 0, 0, 0.5], ["Nb", "4e", 0, 0, 0.2472], ["Nb", "8g", 0, 0.5, 0.1259]], "relaxed_in": "r²SCAN", "starting_structure": "a calculated one from the Alexandria database"}, "ground_state": {"method": "r²SCAN", "program": "our DFT code", "energy_above_hull_meV_per_atom": 21, "magnetic_order": "none"}, "notes_on_the_results": {"notes": ["Within 1.5 eV of the Fermi level the density of states, per eV and atom and averaged over about 0.1 eV, is highest (1.86) at −1.35 eV. It stays above half of that from −1.68 to +0.42 eV, which reaches beyond those 1.5 eV. Within 1.5 eV of the Fermi level it is lowest (0.42) at +1.10 eV."]}, "run_times": {"this_property": ["Our DFT code, r²SCAN single point with density of states (8 atoms, 8×8×8 k-mesh, 15×15×15 k-mesh for the density of states): 12 s on 16 vCPUs (AMD EPYC)."]}}